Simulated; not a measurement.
{"formula": "GaP", "space_group": "F-43m", "property": "relaxed structure and ground state", "method": {"name": "LAK", "program": "VASP 6.6.1", "in_general": "The crystal is relaxed with density functional theory in VASP, a plane-wave PAW code, using LAK, a meta-GGA functional, with spin. DFT starts from a learned potential's guess (PET-MAD or PET-OMat) where that lies near the starting structure, and from the starting structure too where the guess goes far. A few collinear magnetic orders are tried wherever a moment survives, and the relaxation keeps the starting symmetry unless such an order lowers it. All this is at 0 K, for perfectly ordered crystals, without zero-point energy, spin–orbit coupling, a Hubbard U or long-range dispersion forces. VASP gives the energies, forces and stresses, and our own optimiser moves the atoms and the cell, with the stress corrected for the finite cutoff."}, "structure": {"cell": {"a": 5.516}, "sites": [["Ga", "4a", 0, 0, 0], ["P", "4c", 0.25, 0.25, 0.25]], "relaxed_in": "LAK", "starting_structure": "a measured one from the Crystallography Open Database", "before_relaxation": {"space_group": "F-43m", "cell": {"a": 5.45}, "sites": [["Ga", "4a", 0, 0, 0], ["P", "4c", 0.25, 0.25, 0.25]]}}, "values": {"volume_Å3_per_atom": 20.98, "density_g_per_cm3": 3.98, "formation_energy_eV_per_atom": -0.595, "band_gap_eV": 2.3, "least_direct_gap_eV": 2.62, "magnetic_order": "none"}, "measured": ["Measured at an unlisted temperature: a = 5.450 Å (Wyckoff, Crystal Structures, volume 1, 1963; COD 9008846). The relaxed volume is 3.7% larger."], "notes_on_the_results": {"notes": ["Relaxed GaP: space group F-43m, 2 atoms in the primitive cell, 20.98 Å³ per atom, 3.98 g/cm³", "Neighbours: Ga has 4 P at 2.39 Å [GaP₄ tetrahedron]. P has 4 Ga at 2.39 Å. The shortest Ga–Ga distance is 3.90 Å.", "Formation energy: −0.595 eV per atom, from α-Ga (space group Cmce) and black P (space group Cmce; measured enthalpies usually start from red P or else from white P, which lies higher).", "Magnetism: no moments survive from a start with parallel spins.", "Band gap (LAK): 2.30 eV, indirect, from Γ to a point near k = (0.85, 0, 0). The least direct gap is 2.62 eV, at Γ. Here k is in the reciprocal axes of the conventional cell."]}, "run_times": {"this_calculation": ["VASP, LAK single point, 2 runs (2 atoms): 21 s (8×8×8 k-mesh) and 25 s (5×5×5 k-mesh, spin-polarised, light settings) on 4 vCPUs (AMD EPYC).", "The learned potential PET-OMat, finite-difference Hessian to precondition DFT's relaxation (2 atoms): 13 s on 4 vCPUs (AMD EPYC).", "VASP, LAK relaxation (2 atoms, 5×5×5 k-mesh, 3 steps): 40 s on 4 vCPUs (AMD EPYC).", "VASP, LAK single point with band energies (2 atoms, 6×6×6 k-mesh, bands at 88 k-points): 70 s on 4 vCPUs (AMD EPYC).", "Together these used 11 vCPU-minutes."]}}